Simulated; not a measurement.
{"series": "Monolayers with Sn on the site of an anion beside a vacancy on the site of an anion in the same plane of atoms", "what_changes": "the host", "about": "These values are gathered from the members' own records, and the series may have further members that aren't given here. A pair of members is compared in the methods that have both. The methods disagree on it if two put it in opposite orders, each by more than any stated margin, and it's otherwise too close to tell if one is within that margin. Signs are counted likewise. A percentage is null where the mean size is within the margin. Agreement between methods doesn't show that they're right.", "quantities": [{"quantity": "the neutral defect's formation energy, with every element from its own phase, in eV", "methods_and_checks": ["Plane-wave DFT, of single defects or pairs in free-standing monolayers, in cells of 72 to 252 sites at Γ, with no spin–orbit coupling. Each charge's lowest shape and spin was searched for, and charged cells are corrected to a lone defect. HSE06, r²SCAN+rVV10 and rev-vdW-DF2 are relaxed on their own lattices. The screened hybrid, whose exact exchange follows the sheet's screening, is a single point on HSE06's structure. X_Y is X on a site of Y, v a vacancy, ad an adatom and i an interstitial. The levels missed their lab check, by about 15% of the gap against 12 that were measured on substrates, and ordered those no better than chance. HSE06's type of doping was right in 24 of 26 cases. No formation energy was checked against a measurement."], "members": [{"member": "Sn_S–v_S in SnS₂", "HSE06": 3.25, "r²SCAN+rVV10": 3.63, "rev-vdW-DF2": 2.42}, {"member": "Sn_Se–v_Se in SnSe₂", "note": "The defect overlaps its images, so this value depends on the cell's size. In r²SCAN+rVV10 it moves by +0.21 eV from Γ to the zone's boundary. In rev-vdW-DF2 a carrier spreads over the cell, unlike in HSE06.", "HSE06": 2.13, "r²SCAN+rVV10": 2.42, "rev-vdW-DF2": 1.13}], "agreement": {"margin": 0.1, "all methods": {"on_each_member's_sign": {"agree": 2, "disagree": 0}, "on_each_pair's_order": {"agree": 1, "disagree": 0}}, "r²SCAN+rVV10 against HSE06": {"on_each_member's_sign": {"agree": 2, "disagree": 0}, "on_each_pair's_order": {"agree": 1, "disagree": 0}, "mean_difference": 0.335, "mean_absolute_difference_as_percent_of_the_mean_size": 12.5, "mean_absolute_difference_in_changes_between_members_as_percent_of_their_mean_size": 8.0}, "rev-vdW-DF2 against HSE06": {"on_each_member's_sign": {"agree": 2, "disagree": 0}, "on_each_pair's_order": {"agree": 1, "disagree": 0}, "mean_difference": -0.915, "mean_absolute_difference_as_percent_of_the_mean_size": 34.0, "mean_absolute_difference_in_changes_between_members_as_percent_of_their_mean_size": 15.2}}}, {"quantity": "the (+1/0) level, in eV above the middle of each method's own gap", "methods_and_checks": ["Plane-wave DFT, of single defects or pairs in free-standing monolayers, in cells of 72 to 252 sites at Γ, with no spin–orbit coupling. Each charge's lowest shape and spin was searched for, and charged cells are corrected to a lone defect. HSE06, r²SCAN+rVV10 and rev-vdW-DF2 are relaxed on their own lattices. The screened hybrid, whose exact exchange follows the sheet's screening, is a single point on HSE06's structure. X_Y is X on a site of Y, v a vacancy, ad an adatom and i an interstitial. The levels missed their lab check, by about 15% of the gap against 12 that were measured on substrates, and ordered those no better than chance. HSE06's type of doping was right in 24 of 26 cases. No formation energy was checked against a measurement."], "members": [{"member": "Sn_S–v_S in SnS₂", "note": "HSE06's gap is 2.52 eV.", "HSE06": 0.24, "screened hybrid": 0.27, "r²SCAN+rVV10": 0.21, "rev-vdW-DF2": 0.11}, {"member": "Sn_Se–v_Se in SnSe₂", "note": "HSE06's gap is 1.52 eV. In r²SCAN+rVV10, rev-vdW-DF2 and r²SCAN+rVV10 with spin–orbit coupling a carrier spreads over the cell, unlike in HSE06.", "HSE06": 0.14, "screened hybrid": 0.18, "r²SCAN+rVV10": 0.12, "rev-vdW-DF2": -0.01}], "agreement": {"margin": 0.1, "all methods": {"on_each_member's_sign": {"agree": 1, "disagree": 0, "too_close_to_tell": 1}, "on_each_pair's_order": {"agree": 0, "disagree": 0, "too_close_to_tell": 1}}, "screened hybrid against HSE06": {"on_each_member's_sign": {"agree": 2, "disagree": 0}, "on_each_pair's_order": {"agree": 0, "disagree": 0, "too_close_to_tell": 1}, "mean_difference": 0.035, "mean_absolute_difference_as_percent_of_the_mean_size": 18.4, "mean_absolute_difference_in_changes_between_members_as_percent_of_their_mean_size": null}, "r²SCAN+rVV10 against HSE06": {"on_each_member's_sign": {"agree": 2, "disagree": 0}, "on_each_pair's_order": {"agree": 0, "disagree": 0, "too_close_to_tell": 1}, "mean_difference": -0.025, "mean_absolute_difference_as_percent_of_the_mean_size": 13.2, "mean_absolute_difference_in_changes_between_members_as_percent_of_their_mean_size": null}, "rev-vdW-DF2 against HSE06": {"on_each_member's_sign": {"agree": 1, "disagree": 0, "too_close_to_tell": 1}, "on_each_pair's_order": {"agree": 0, "disagree": 0, "too_close_to_tell": 1}, "mean_difference": -0.14, "mean_absolute_difference_as_percent_of_the_mean_size": 73.7, "mean_absolute_difference_in_changes_between_members_as_percent_of_their_mean_size": null}}}, {"quantity": "the (0/-1) level, in eV above the middle of each method's own gap", "methods_and_checks": ["Plane-wave DFT, of single defects or pairs in free-standing monolayers, in cells of 72 to 252 sites at Γ, with no spin–orbit coupling. Each charge's lowest shape and spin was searched for, and charged cells are corrected to a lone defect. HSE06, r²SCAN+rVV10 and rev-vdW-DF2 are relaxed on their own lattices. The screened hybrid, whose exact exchange follows the sheet's screening, is a single point on HSE06's structure. X_Y is X on a site of Y, v a vacancy, ad an adatom and i an interstitial. The levels missed their lab check, by about 15% of the gap against 12 that were measured on substrates, and ordered those no better than chance. HSE06's type of doping was right in 24 of 26 cases. No formation energy was checked against a measurement."], "members": [{"member": "Sn_S–v_S in SnS₂", "note": "HSE06's gap is 2.52 eV.", "HSE06": 1.2, "screened hybrid": 1.16, "r²SCAN+rVV10": 1.07, "rev-vdW-DF2": 1.0}, {"member": "Sn_Se–v_Se in SnSe₂", "note": "HSE06's gap is 1.52 eV. At the charge -1, r²SCAN+rVV10 has another shape or spin than HSE06, and rev-vdW-DF2 starts from that.", "HSE06": 0.97, "screened hybrid": 0.91, "r²SCAN+rVV10": 0.87}], "agreement": {"margin": 0.1, "all methods": {"on_each_member's_sign": {"agree": 2, "disagree": 0}, "on_each_pair's_order": {"agree": 1, "disagree": 0}}, "screened hybrid against HSE06": {"on_each_member's_sign": {"agree": 2, "disagree": 0}, "on_each_pair's_order": {"agree": 1, "disagree": 0}, "mean_difference": -0.05, "mean_absolute_difference_as_percent_of_the_mean_size": 4.6, "mean_absolute_difference_in_changes_between_members_as_percent_of_their_mean_size": 8.7}, "r²SCAN+rVV10 against HSE06": {"on_each_member's_sign": {"agree": 2, "disagree": 0}, "on_each_pair's_order": {"agree": 1, "disagree": 0}, "mean_difference": -0.115, "mean_absolute_difference_as_percent_of_the_mean_size": 10.6, "mean_absolute_difference_in_changes_between_members_as_percent_of_their_mean_size": 13.0}}}]}